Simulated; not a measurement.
{"formula": "HfO2", "space_group": "P2_1/c", "property": "point defect", "of": {"defect": "interstitial Ti"}, "method": {"name": "r²SCAN supercell at one k-point, searched from several starting structures in PBEsol, relaxed in VASP, given its energies by single points in our DFT code, corrected for its size, and set against HSE06's band edges, with VASP's changes of energy in a larger supercell of 144 atoms", "program": "VASP 6.6.1 for the supercells' structures, with our DFT code for their energies, our DFT code for the band edges and the permittivity, and pydefect 0.10.1 for the correction", "known_error": "Twenty-nine levels of Ti to Cu, nearly all in tetrahedral semiconductors, were 0.2 eV from measured ones on average, but both in gaps of over 3.5 eV were 0.8 too high; formation energies were 0.5 eV off for Schottky and Frenkel pairs, nearly all in halides, and a like calculation of neutral oxygen vacancies was 0.8 eV off; those tests had no larger supercell. All those tests but the oxygen vacancies' had VASP's energies for the supercells, and not our DFT code's. The cells weren't relaxed again in our DFT code, which would usually change the energies only slightly. A capture's relaxation and emission peak are more sensitive to that."}, "notes": ["Charges from +4 to −2 were calculated, in a supercell of 72 atoms whose images lie 9.5 Å apart. There, at one mean-value k-point, away from Γ, VASP relaxed 38 defect structures with PBEsol, and then, with r²SCAN, the best at each charge that the defect held. A relaxation stops, often at its first step in the second functional, once it is predicted to gain under 4 meV more in the first or 8 meV in the second, and that gain is counted. One that runs out of steps may have up to 50 meV left. The size correction (after Kumagai and Oba) uses a static permittivity of 15 to 20 by axis.", "The remaining notes are on the crystal's structure and ground state.", "The gap in r²SCAN is typically 20 to 30% too narrow, by our tests."], "caution": "Some of these results are doubtful; see the notes after them.", "structure": {"cell": {"a": 5.115, "b": 5.181, "c": 5.296, "beta": 99.48}, "sites": [["Hf", "4e", 0.2238, 0.0419, 0.2918], ["O", "4e", 0.0519, 0.7424, 0.5216], ["O", "4e", 0.4302, 0.1667, 0.6556]], "relaxed_in": "r²SCAN", "starting_structure": "a measured one from the Crystallography Open Database"}, "values": {"host_band_gap_eV": 5.69, "stable_charges": [4, 3, 2, 1, 0, -1, -2], "transition_levels": [{"charges": "+4/+3", "above_valence_band_eV": 2.37, "below_conduction_band_eV": 3.32}, {"charges": "+3/+2", "above_valence_band_eV": 3.19, "below_conduction_band_eV": 2.49}, {"charges": "+2/+1", "above_valence_band_eV": 4.01, "below_conduction_band_eV": 1.68}, {"charges": "+1/0", "above_valence_band_eV": 4.73, "below_conduction_band_eV": 0.95}, {"charges": "0/-1", "above_valence_band_eV": 4.97, "below_conduction_band_eV": 0.72}, {"charges": "-1/-2", "above_valence_band_eV": 5.33, "below_conduction_band_eV": 0.36}], "formation_energy_with_fermi_level_at_valence_band_top_eV": {"+4": -10.29, "+3": -7.92, "+2": -4.72, "+1": -0.71, "0": 4.02, "-1": 8.99, "-2": 14.32}, "formation_energy_with_fermi_level_in_mid_gap_eV": 0.61, "growth_for_these_energies": {"favours_the_defect": "most", "chemical_potentials_from_elements_at_0_K_eV": {"Ti": -0.19}, "in_equilibrium_with": ["solid Ti₂O from the Materials Project", "solid HfTi₂O (structure by analogy)"]}, "unpaired_electrons": {"+4": 0, "+3": 1, "+2": null, "+1": 1, "0": null, "-1": 1, "-2": 0}, "capture_of_a_carrier": {"charge_before": 2, "captures": "hole", "zero_phonon_line_eV": 3.2, "relaxation_energy_eV": 0.85, "mean_phonon_energy_meV": 62, "huang_rhys_factor": 13.8, "classical_barrier_to_nonradiative_capture_eV": 1.62, "emission_peak_if_radiative_eV": 2.35, "emission_width_at_300_K_eV": 0.59}}, "ground_state": {"method": "r²SCAN", "program": "our DFT code", "energy_above_hull_meV_per_atom": 0, "magnetic_order": "none"}, "notes_on_the_results": {"notes": ["Aligned by the mean electrostatic potential, HSE06's valence-band top lies 0.69 eV below r²SCAN's, and its conduction-band bottom 0.45 eV above r²SCAN's, whose gap is 4.55 eV with the supercell's settings. These values leave out spin–orbit coupling, which hardly changes the ground state's gap. Unless it is said below, a deep level stays put while those edges move, so its depth changes by that edge's shift.", "The formation energies and levels are from single points in our DFT code with r²SCAN, at the same k-point, on the structures that VASP relaxed: the perfect cell's and the defect's at charges of +4, +3, +2, +1, 0, −1 and −2. The elements' energies are our DFT code's too, as the chemical potentials are. The structures, the spins, the orbitals that decide which states count, the changes in the larger supercell and the relaxation that follows a capture are VASP's. So are r²SCAN's own gap and band edges above, and the energy by which the perfect crystal traps a carrier, which therefore compares only roughly with the energies here.", "With r²SCAN, VASP also relaxed the states that are stable or nearly so in a larger supercell, of 144 atoms whose images lie 12.4 Å apart, and corrected them likewise. That changed their energies by −0.07 eV at +4, −0.02 eV at +3, +0.01 eV at +2, −0.02 eV at +1, −0.06 eV at 0, −0.02 eV at −1 and +0.03 eV at −2. The results include those changes, while the structures, the relaxation that follows a capture and any other state's energy are the first cell's. Counting from the valence-band top, the first cell alone gave (+4/+3) at 2.32 eV; (+3/+2) at 3.16 eV; (+2/+1) at 4.05 eV; (+1/0) at 4.77 eV; (0/−1) at 4.93 eV; (−1/−2) at 5.28 eV.", "At a charge of +4, it has 5 O at 1.83 to 1.98 Å. At a charge of +3, with one unpaired electron and 75% of the atoms' spin on one Ti, it has 5 O at 1.90 to 2.17 Å. At a charge of +2, it has 4 O at 1.93 to 2.03 Å. At a charge of +1, with one unpaired electron and 75% of the atoms' spin on one Ti, it has 5 O at 2.02 to 2.42 Å. At a charge of 0, it has 5 O at 2.05 to 2.33 Å and 1 Hf at 2.49 Å.", "From its element at 0 K, whatever else that would form, it costs 0.19 eV less.", "At a charge of +2 the defect can capture a hole from the valence-band top, which frees 3.20 eV. The atoms then move, by 2.4 amu^½ Å in mass-weighted distance, and give 0.85 eV to phonons, so the emission peaks at 2.35 eV. Of that relaxation, 0.34 eV is the correction for the cell's size, mostly for the ions' polarisation beyond it. The motion and its forces are only those within the cell. By the forces that set off that motion, the phonons' mean energy is 62 meV, and so the Huang–Rhys factor is 14. That makes the band 0.54 eV wide at half its height in the cold, and 0.59 eV at 300 K. The two states' parabolas cross 1.6 eV up, which is the classical barrier to capture without light. Any error in HSE06's gap passes into these energies. Stiff modes rule the phonons' mean energy, so the Huang–Rhys factor is a lower bound. This isn't the light of a transition within Ti's own d or f shells, which wasn't calculated. The hole is taken from its band's edge, though by this method it first traps itself in this crystal, by 0.40 eV, which would lower the zero-phonon line by as much. In our tests in GaN, this method's emission peaks were 0.15 to 0.9 eV too low.", "Where Ti has a partly filled d or f shell, its levels are less sure, since r²SCAN misplaces such a shell. The spin isn't settled, since in the first supercell, with two unpaired electrons the charge of +2 lies only about 0.09 eV higher than with none; and with two unpaired electrons the charge of 0 lies only about 0.06 eV higher than with none.", "O₂ is taken as no richer than at 1000 K and 1 bar, and all else is at 0 K. With the Fermi level less than 2.64 eV above the valence-band top its energy is below zero, so it would form until it had pushed the Fermi level back.", "The size correction reaches 2.5 eV in the first supercell, so the energy at a charge of +4 and +3 is less sure. The level (−1/−2) lies inside r²SCAN's own conduction band, and would leave the gap if it moved with that edge to HSE06's. The charge 0 is stable by only 0.12 eV, which is within this method's error, so it may not be stable at all. Its structure at a charge of −1 and −2 isn't described here, and may differ by bonds that are broken or made. Each charge's spin was chosen at a k-point that splits degenerate levels, and in PBEsol unless another came close there, so a higher one may be the true one. Only its likeliest places were calculated, so a lower one may have been missed. Only the nearest neighbours are listed, so longer bonds may be left out. HSE06 often makes so wide a gap too narrow, by a few tenths of an eV or, in the widest, by over 2 eV, so levels may lie further from one edge or both than is given, and one just inside the true gap may be missed. The edges' error also passes into the formation energies of charged states, and of those with a shallow or localised carrier."]}, "run_times": {"this_property": ["Our DFT code, r²SCAN single point, 9 runs: from 15 s (12 atoms, 72 k-points) to 53 s (73 atoms, 1 k-point, spin-polarised, charged cell) on 4 vCPUs (Intel Xeon), summing to 4.8 min.", "Our DFT code, HSE06 single point with band energies (12 atoms, 40 k-points, bands at 5 k-points): 63 s on 16 vCPUs (Intel Xeon).", "Our DFT code, r²SCAN single point with band energies (12 atoms, 126 k-points, bands at 4 k-points): 15 s on 4 vCPUs (Intel Xeon).", "Our DFT code, r²SCAN DFPT Γ-point phonons, permittivity and Born charges with their ground state (12 atoms, 72 k-points, further k-points of its own for the field's response): 29 s on 16 vCPUs (Intel Xeon).", "pydefect, finite-size charge corrections, 45 runs: 2 to 3 s each on 4 vCPUs, summing to 1.7 min.", "Its runs, timed or not, include those on the perfect crystal, and any on an element, but not those behind its hull of competing phases."]}}